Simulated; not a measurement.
{"formula": "Y4Au3Al", "space_group": "Pmm2", "property": "Mössbauer parameters", "of": {"nucleus": "197Au"}, "method": {"name": "r²SCAN", "program": "dft", "known_error": "Those of linear gold(I) were 11 to 38% too small, and those of square-planar gold(III) up to 1.9 mm/s off, most of all where the measured one is near zero."}, "notes": ["Spin–orbit coupling is left out, which can move the gradients at and beside Au. In our tests it moved some heavy elements' by next to nothing, and Bi's in Bi₂Se₃ by over half.", "The line was fitted to shifts from −1.47 to +2.45 mm/s, so one outside that range may be further off."], "values": {"sites": {"Au1": {"isomer_shift_mm_per_s": null, "quadrupole_splitting_mm_per_s": 2.49, "Vzz_1e21_V_per_m2": 23.5, "asymmetry": 0.08, "Vzz_axis": "along a"}, "Au2": {"isomer_shift_mm_per_s": null, "quadrupole_splitting_mm_per_s": 2.28, "Vzz_1e21_V_per_m2": 21.4, "asymmetry": 0.07, "Vzz_axis": "along a"}, "Au3": {"isomer_shift_mm_per_s": null, "quadrupole_splitting_mm_per_s": 4.02, "Vzz_1e21_V_per_m2": 37.9, "asymmetry": 0.08, "Vzz_axis": "along a"}}}, "structure": {"cell": {"a": 3.773, "b": 4.575, "c": 11.166}, "sites": [["Y", "1a", 0, 0, 0], ["Y", "1b", 0, 0.5, 0.2941], ["Y", "1c", 0.5, 0, 0.5069], ["Y", "1d", 0.5, 0.5, 0.7827], ["Au", "1a", 0, 0, 0.7313], ["Au", "1b", 0, 0.5, 0.5603], ["Au", "1c", 0.5, 0, 0.2224], ["Al", "1d", 0.5, 0.5, 0.0729]], "relaxed_in": "r²SCAN", "starting_structure": "a calculated one from the Alexandria database"}, "ground_state": {"method": "r²SCAN", "program": "dft", "energy_above_hull_meV_per_atom": 25, "magnetic_order": "none"}, "notes_on_the_results": {"notes": ["The parameters are for atoms at rest. Velocities are for the γ ray of 77.3 keV. The splitting has the sign of eQVzz, for the ground level's tabulated quadrupole moment Q of +547 mb (Stone, IAEA, INDC(NDS)-0833, 2021). A site's number counts its element's sites in the structure's order.", "At Au1 the isomer shift comes out as +6.50 mm/s.", "At Au2 the isomer shift comes out as +6.52 mm/s.", "At Au3 the isomer shift comes out as +5.89 mm/s.", "By Löwdin's projections in the DFT code, Au1's d orbitals hold 9.57 electrons, and dxy + dx²−y² − (dxz + dyz)/2 − dz² is −0.03, with z along the axis of Vzz; Au2's d orbitals hold 9.56 electrons, and dxy + dx²−y² − (dxz + dyz)/2 − dz² is −0.03, with z along the axis of Vzz; Au3's d orbitals hold 9.55 electrons, and dxy + dx²−y² − (dxz + dyz)/2 − dz² is −0.04, with z along the axis of Vzz. These counts move charge from anions to cations, so they compare only between sites with like neighbours, and to about 0.03 electron. A positive imbalance makes Vzz more positive, but uneven p orbitals, which aren't counted, often outweigh it.", "The isomer shift is against a source in Pt, from the density at the nucleus by a straight line that is fitted to the measured shifts of 12 sites. It misses those by nearly a fifth of their range, so the shift isn't given as a value."]}, "run_times": {"this_property": ["r²SCAN single point with electric field gradients (8 atoms, 2,080 k-points): 2.2 min on 4 vCPUs (Intel Xeon).", "r²SCAN single point with electric field gradients on a coarser k-mesh as a check (8 atoms, 960 k-points): 2.3 min on 4 vCPUs (Intel Xeon).", "r²SCAN single point (8 atoms, 480 k-points): 51 s on 4 vCPUs (AMD EPYC).", "Together these used 22 vCPU-minutes."]}}